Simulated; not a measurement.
{"formula": "Cu2FeAl", "space_group": "P4/mmm", "property": "magnetic ground state among collinear orders", "method": {"name": "r²SCAN", "program": "dft", "known_error": "On metals of V to Ni other than oxides and halides in our tests, it told rightly whether a magnet has a net moment or is an antiferromagnet in 82 of 96, made strong magnets' net moments 14% too large on average, and gave moments to 13 of 22 that have no magnetic order. Its competing phases and elements may have used any of our builds. Put on one zero, their energies agreed within 0.13 meV per atom in nine of ten, but about one magnetic run in fifty ended in another state."}, "notes": ["The moments are spins alone, and a site's is that within a sphere whose radius is about 0.4 of its atom's shortest bond.", "r²SCAN puts the magnetic metals Cr, Fe and Co too low in energy beside many of their compounds, so one that has been made can seem unstable, most of all where that element is among its competing phases.", "Plain r²SCAN's moments in the antiferromagnetic metals that we tested were about right where the measured ones are large, but 1 to 2 μB too high where those are about 2 μB or less. Plain r²SCAN also gives moments, small or large, to many metals that have no magnetic order."], "caution": "Some of these results are doubtful; see the notes after them.", "values": {"magnetic_order": "antiferromagnetic", "kind_of_order_is_decided_in_this_method": true, "net_moment_μB_per_formula_unit": 0.0, "site_moments_μB": {"Fe": [2.47, -2.47], "Al": [0.06, -0.06]}, "list_of_orders": [{"order": "the ground state's order (spins opposed in none of the Fe–Fe pairs at 3.62 Å and all at 3.70 Å)", "energy_meV_per_magnetic_atom": -59}, {"order": "parallel spins", "energy_meV_per_magnetic_atom": 0}, {"order": "spins opposed in half of the Fe–Fe pairs at 3.62 Å and none at 3.70 Å", "energy_meV_per_magnetic_atom": 5.1}, {"order": "spins opposed in half of the Fe–Fe pairs at 3.62 Å and all at 3.70 Å", "energy_meV_per_magnetic_atom": 33}, {"order": "spins opposed in all of the Fe–Fe pairs at 3.62 Å and none at 3.70 Å", "energy_meV_per_magnetic_atom": 53}]}, "structure": {"cell": {"a": 3.623, "c": 3.684}, "sites": [["Cu", "2e", 0, 0.5, 0.5], ["Fe", "1a", 0, 0, 0], ["Al", "1c", 0.5, 0.5, 0]], "relaxed_in": "r²SCAN", "starting_structure": "a calculated one from the Alexandria database"}, "ground_state": {"method": "r²SCAN", "program": "dft", "energy_above_hull_meV_per_atom": 86}, "notes_on_the_results": {"notes": ["By their coarse meshes of k-points, the list's energies can be several meV off.", "Spins are parallel out to 3.62 Å, and opposed in all of the Fe–Fe pairs at 3.68 Å and in none at 5.12 Å. The spins form alternating (001) layers, 3.7 Å apart.", "This is the lowest state found from seven collinear starts. The list's distances and energies, per Fe, are from rougher runs with fewer k-points, on the structure relaxed from parallel spins. With the two compared states relaxed and with the full k-points, this state lies 54 meV per Fe below parallel spins. The list leaves out further states, from +86 up."]}}